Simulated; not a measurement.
{"formula": "TiTe2", "space_group": "P-3m1", "property": "vacancy", "of": {"defect": "Te vacancy", "charge": 0}, "method": {"name": "r²SCAN+rVV10 supercell, relaxed in a fixed cell", "program": "dft", "known_error": "In 25 pure metals the vacancy's energy was 0.3 eV from the measured one on average and up to 1.1 eV off; no alloy or metallic compound was checked, and of magnetic compounds only two oxides, whose O vacancies were 0.3 and 0.9 eV too high."}, "notes": ["The values leave out spin–orbit coupling."], "caution": "The crystal's structure or ground state is in some doubt; see the notes after the results.", "values": {"formation_energy_with_its_atom_put_in_its_element_eV": null, "element_as": null, "change_of_net_moment_muB": null}, "structure": {"cell": {"a": 3.78, "c": 6.622}, "sites": [["Ti", "1a", 0, 0, 0], ["Te", "2d", "1/3", "2/3", 0.2564]], "relaxed_in": "r²SCAN+rVV10", "starting_structure": "a measured one from the Crystallography Open Database"}, "ground_state": {"method": "r²SCAN+rVV10", "program": "dft", "energy_above_hull_meV_per_atom": 0, "magnetic_order": "none"}, "notes_on_the_results": {"notes": ["Its energy isn't settled. It changes the moments of atoms over 5.4 Å away by up to 0.4 μB, so either its own holes or electrons have settled far from it, or the whole supercell has turned magnetic. In a supercell of 54 atoms that repeats every 11.3 Å, the calculation gave 2.26 eV for the vacancy, against trigonal Te (space group P3_121). The cell's net moment changed by 2.46 μB. A lone vacancy's energy in this crystal may be very different, so nothing here counts as a value. A learned potential (PET-OMat) gave DFT its first guess.", "The remaining notes are on the crystal's structure and ground state.", "Only estimates put some other structures of this formula higher, so one may still be lower. They rest on stored DFT results in the DFT code's r²SCAN, shifted by a fit to the scale of the DFT code's r²SCAN+rVV10. Only the shift depends on structures that a learned potential relaxed."]}, "run_times": {"this_property": ["The learned potential PET-OMat, relaxations of a supercell with a vacancy (53 atoms, 1 defect position): 30 s on 16 vCPUs (Intel Xeon).", "r²SCAN+rVV10 relaxation in a fixed cell, 5 runs (18 k-points): from 6.6 min (53 atoms, 4 steps) to 27 min (53 atoms, spin-polarised, 5 steps) on 16 vCPUs, summing to 74 min.", "r²SCAN+rVV10 single point, 6 runs (53 atoms, spin-polarised): from 3.8 min (18 k-points) to 14 min (5×5×5 k-mesh) on 16 vCPUs, summing to 54 min.", "r²SCAN+rVV10 single point, 2 runs (3 atoms): 4 s (324 k-points) and 12 s (2,250 k-points) on 4 vCPUs (AMD EPYC).", "Together these used 34 vCPU-hours.", "Its runs, timed or not, include those on the perfect crystal, but not any shared ones behind its element's energy."]}}